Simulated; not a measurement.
{"formula": "CsCdVBr6", "space_group": "C2", "property": "refractive index and optical absorption", "method": {"name": "r²SCAN+U+rVV10 by independent particles, moved to HSE06's gap, without excitons, local fields, phonons or spin–orbit coupling", "program": "dft", "known_error": "We have no test on magnets, and in our tests on 54 other crystals with direct gaps over 1.2 eV, it missed the refractive index measured below the gap by 3% on average."}, "notes": ["In a magnet one shift for all transitions is crude, and those within an ion's own shell, which colour many such crystals, are missing.", "The onsets share the error of HSE06's gap. In our tests on 44 magnetic insulators of 3d metals, HSE06 missed the measured gap, mostly an edge of absorption, by 0.7 eV on average, and was usually too wide.", "The remaining notes are on the crystal's structure and ground state.", "The crystal's structure is within 0.1 Å of space group P312.", "In our tests on five chlorides and bromides, the gap in r²SCAN with a U was up to 1.5 eV too narrow.", "r²SCAN+U+rVV10 can choose the wrong magnetic order, or give one to a crystal that really has none.", "With a U, an order of the d orbitals can distort a crystal far more than it really does."], "caution": "The crystal's structure or ground state is in some doubt; see the notes after the results.", "values": {"refractive_index_at_long_wavelengths": 1.81, "electronic_permittivity": 3.26, "refractive_index_at_589_nm": 1.86, "refractive_index_at_589_nm_by_polarisation": {"at 17° from c": 1.83, "nearly perpendicular to the ac plane": 1.88, "at 18° from a": 1.88}, "birefringence_at_long_wavelengths": 0.031, "birefringence_at_589_nm": 0.045, "abbe_number": 16, "onset_of_direct_absorption_at_1_per_μm_eV": 2.86, "onset_above_band_gap_eV": 0.11, "onset_of_direct_absorption_at_10_per_μm_eV": 4.76, "direct_absorption_at_589_nm_per_μm": 0, "efficiency_of_an_ideal_solar_cell_0.5_μm_thick_by_direct_absorption_percent": 4.7}, "structure": {"cell": {"a": 6.863, "b": 11.933, "c": 8.038, "beta": 90.23}, "sites": [["Cs", "2a", 0, 0, 0], ["Cd", "2b", 0, 0.3331, 0.5], ["V", "2b", 0, 0.6671, 0.5], ["Br", "4c", 0.1272, 0.5105, 0.6907], ["Br", "4c", 0.1647, 0.81, 0.6884], ["Br", "4c", 0.197, 0.1757, 0.6859]], "relaxed_in": "r²SCAN+U+rVV10 (U = 1 eV on V)", "starting_structure": "a calculated one from the Alexandria database"}, "ground_state": {"method": "r²SCAN+U+rVV10", "program": "dft", "energy_above_hull_meV_per_atom": 63, "magnetic_order": "antiferromagnetic"}, "notes_on_the_results": {"notes": ["Every transition is moved up by 1.28 eV, which makes the least direct gap 2.79 eV, as in HSE06. The band gap in HSE06 is 2.75 eV, and without phonons nothing is absorbed between the two.", "The transition across r²SCAN+U+rVV10's least direct gap is forbidden or nearly so: its Kane energy 2|p|²/m is under 0.01 eV. No transition at that point up to 3.0 eV higher has a mean Kane energy of 1 eV.", "Some polarisation reaches 1 per μm at 2.82 eV, and at 3.40 eV all of them do, a spread of 0.58 eV. The first polarisation lies at 35° from b and the last at 10° from b, 31° apart. In between, the strongest absorption falls back to 0.57 per μm, at 3.07 eV.", "Up to 10 eV, the mean ε₂, smoothed by 0.1 eV, has 5 peaks, of which the lowest in energy and the most prominent are 0.64 at 3.8 eV, 3.3 at 6.3 eV, 2.9 at 7.1 eV and 3.5 at 8.8 eV.", "Sunlight (AM1.5G) offers 3.5 mA/cm² above the band gap of 2.75 eV, of which a film 500 nm thick on a mirror, with no reflection at its front, absorbs 2.1. With only the radiative loss of a perfect absorber with that gap, a film's efficiency would be 4.7%.", "The remaining notes are on the crystal's structure and ground state.", "The crystal's relaxation began in space group P312 with 9 atoms in the primitive cell, and didn't keep that symmetry."]}, "run_times": {"this_property": ["HSE06 single point with band energies (18 atoms, 12 k-points, bands at 7 k-points, spin-polarised): 3.4 min on 32 vCPUs (Intel Xeon).", "r²SCAN+U+rVV10 single point with independent-particle optics (18 atoms, 72 k-points, 36-point k-mesh for the optics, 205 bands, k·p interpolation between the k-points, spin-polarised): 3.0 min on 16 vCPUs (Intel Xeon).", "r²SCAN+U+rVV10 single point with independent-particle optics (18 atoms, 72 k-points, 1 k-point for the optics, 48 empty bands, spin-polarised): 4.0 min on 16 vCPUs (Intel Xeon).", "Together these used 3.7 vCPU-hours."]}}